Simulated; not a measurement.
{"material": "amorphous Si₂N₂O", "defect": "Sn in place of Si", "method": "These results are calculated by density functional theory, in the hybrid HSE06 unless a key names another functional. The film is modelled by 6 periodic cells, with no surface, which were chosen from 32 for a low energy, a wide gap and few dangling bonds. First the learned potential PET-MAD-S 1.6 quenched 1 from the melt at about 60 K/ps, with springs to keep hot anions from pairing; learned NEP potentials quenched 5 from the melt at about 4 K/ps and a chosen density, with springs against gas molecules, and the learned PET-MAD-S 1.6 annealed those. r²SCAN then aged each by keeping whichever of over 100 local disturbances lowered it, and r²SCAN+rVV10 relaxed it to zero stress. Plain r²SCAN then relaxed its atoms once more. Each site is a random Si atom of a cell. The film only relaxes about the defect, and isn't melted or annealed with it, so an impurity that was there during growth may be bonded otherwise. Our plane-wave PAW DFT code relaxed each charge at fixed volume and spin, first in r²SCAN (500 eV) from distorted starts and from the neighbouring charges' structures, and then in HSE06 (450 eV) from the best of those, at the k-point (¼, ¼, ¼), with Γ too for the band edges. Spin–orbit coupling and zero-point motion are left out. Charged cells have Kumagai and Oba's correction, and vertical levels that of Gake et al., both in our own code, with the film's dielectric constants from perturbation theory in r²SCAN, at Γ in one to three of its cells.", "known_error": "In our tests, mostly on vacancies, H and main-group guests in oxides and nitrides, a site's thermodynamic level in HSE06 moved by 0.05 eV in VASP at the same structures (root mean square), by 0.2 in a cell four times as large, and by 0.2 with 60% more starts, which moved a mean of six sites by 0.1. Most hardly moved, and a few by 1 eV or more. Those starts moved HSE06's vertical levels by 0.4 eV, and formation energies in both HSE06 and r²SCAN by 0.2, apart from two sites in Si₃N₄. Where we compared them, HSE06's gaps of such cells lay from about 1.5 eV under measured ones (SiO₂ and AlN) to about 1 over (Nb₂O₅), so whether a level near an edge is in a real film's gap isn't settled.", "check_against_measurements": "We found no measured level of an identified defect in an amorphous nitride. In HSE06, eleven vertical levels in amorphous oxides were 0.9 eV from measured absorption, photoemission and detrapping energies (root mean square), which misses our bar of 0.6, though an absorption also has the attraction that these leave out. The error in a change was 1.2 eV, against 2.1 for predicting none. HSE06's thermodynamic levels in two silicate glasses failed against redox potentials in melts: under 80% of pairs were in order, and changes were worse than predicting none. A melt compensates each charge and these cells don't, and the errors follow the defect's charge, by about 1 eV for each unit.", "definitions": "A level is the Fermi level at which two relaxed charges are equal in energy, whatever barrier lies between them. A vertical level keeps the atoms of its first charge, and has no attraction between electron and hole. Each method's edges are its own highest filled and lowest empty levels of the same cell with nothing added. They can be tail states, and they and the film's own traps can lie on the miscoordinated atoms that a fast quench leaves. U is the level at which a charge gains an electron less that at which it loses one. It is given only at sites where every carrier is on or beside the defect, and the spin on the Sn changes in both steps with no bond between anions made or broken, so its mean needn't be the difference of the mean levels. A carrier counts as spread if under about half of it lies in a sphere of 15 atoms' volume. So small a cell can't hold a shallow, hydrogen-like state. A state with no unpaired electron is spin-restricted. Each method has its own state of each charge, which is the lowest that it found, except that one with a spread carrier has to be 0.7 eV lower to count, and one with a carrier trapped elsewhere 0.5 eV. Charges that weren't tried can be lower, as the film itself can trap further carriers. A bond is any contact within 0.45 Å of the covalent radii's sum that no third atom bridges at over 80°. Formation energies have the Fermi level at the method's own valence edge, and exchange atoms with grey Sn and Si. They leave out what the glass itself gained, where undoing the defect shows a gain. If the Sn held all the change, its formal valence would be the charge plus 4. An atom's spin or share is that in its Voronoi cell.", "charges_tried": ["+1", "0", "−1", "−2"], "site": "3 of 6", "place_angstrom": [1.5, 4.24, 4.89], "bonds_of_the_Si_that_was_there_in_r2scan": "O at 1.67, N at 1.72, N at 1.72, N at 1.78 Å", "the_host_cells_atoms_by_number_of_bonds_in_r2scan": {"N": {"2": 1, "3": 42, "4": 1}, "O": {"2": 22}, "Si": {"4": 44}}, "structure_before_relaxing_made_from_the_r2scan_host": {"lattice_angstrom": [[10.882, 0.043, 0.028], [0.043, 10.531, -0.112], [0.028, -0.112, 10.928]], "positions_angstrom": {"N1": [3.54, 1.75, 7.59], "N2": [4.37, 1.35, 4.31], "N3": [6.91, 5.54, 5.62], "N4": [8.77, 7.48, 9.7], "N5": [7.25, 0.51, 3.97], "N6": [9.35, 7.92, 1.51], "N7": [2.83, 6.59, 3.69], "N8": [6.58, 8.0, 3.61], "N9": [4.87, 3.47, 5.88], "N10": [1.33, 0.74, 10.61], "N11": [2.66, 8.43, 6.0], "N12": [3.5, 10.51, 1.54], "N13": [9.22, 5.3, 0.28], "N14": [0.47, 10.29, 5.78], "N15": [8.69, 10.05, 10.65], "N16": [6.85, 6.48, 1.31], "N17": [10.92, 7.11, 3.71], "N18": [3.89, 5.09, 1.37], "N19": [2.04, 6.16, 10.32], "N20": [1.95, 9.88, 8.11], "N21": [6.34, 1.31, 6.62], "N22": [5.47, 5.63, 9.98], "N23": [1.88, 7.98, 1.6], "N24": [10.77, 5.55, 8.6], "N25": [2.93, 4.0, 3.85], "N26": [4.69, 7.68, 1.34], "N27": [8.09, 1.67, 8.77], "N28": [4.8, 7.43, 5.56], "N29": [6.72, 2.89, 4.08], "N30": [7.58, 9.65, 8.17], "N31": [2.05, 2.85, 5.73], "N32": [10.25, -0.04, 8.55], "N33": [5.35, 5.42, 3.75], "N34": [8.02, 5.11, 8.52], "N35": [9.54, 5.86, 6.01], "N36": [0.86, 2.49, 1.92], "N37": [0.3, 8.65, 10.29], "N38": [3.69, 9.12, 3.49], "N39": [1.55, 3.73, 10.6], "N40": [7.3, 3.44, 10.73], "N41": [10.88, 4.27, 4.09], "N42": [4.73, 9.72, 7.41], "N43": [5.84, 3.13, 8.7], "N44": [8.96, 3.05, 2.29], "O45": [6.29, 0.71, 10.39], "O46": [0.34, 7.77, 7.07], "O47": [1.95, 0.72, 3.89], "O48": [6.03, 8.27, 9.91], "O49": [2.86, 8.91, 10.51], "O50": [10.34, 1.63, 4.09], "O51": [3.95, 7.26, 8.25], "O52": [1.28, 5.48, 6.0], "O53": [9.19, 1.22, 6.46], "O54": [0.64, 2.01, 7.7], "O55": [7.22, 1.41, 1.57], "O56": [8.78, 5.78, 3.1], "O57": [8.95, 8.87, 4.18], "O58": [8.04, 3.49, 6.53], "O59": [10.03, 2.57, 10.71], "O60": [1.28, 5.42, 1.89], "O61": [6.84, 9.31, 5.75], "O62": [6.55, 7.17, 7.9], "O63": [6.74, 9.43, 1.44], "O64": [3.84, 0.51, 9.84], "O65": [0.08, 9.72, 2.98], "O66": [2.2, 4.15, 8.12], "Si67": [9.97, 5.73, 4.25], "Si68": [1.35, 4.88, 9.32], "Si69": [1.69, 7.78, 10.83], "Si70": [1.44, 6.79, 2.74], "Si71": [4.1, 8.18, 6.9], "Si72": [7.39, 8.16, 8.93], "Si73": [6.05, 1.45, 4.75], "Si74": [6.26, 7.97, 1.94], "Si75": [8.14, 5.13, 6.73], "Si76": [8.88, 3.58, 0.58], "Si77": [2.27, 5.05, 0.65], "Si78": [10.57, 2.9, 3.01], "Si79": [2.83, 0.15, 0.1], "Si80": [5.19, 6.1, 0.76], "Si81": [2.08, 2.7, 7.38], "Si82": [3.43, 8.73, 1.81], "Si83": [6.05, 4.27, 4.82], "Si84": [6.04, 6.73, 4.68], "Si85": [7.97, 2.02, 7.12], "Si86": [0.76, 10.09, 9.39], "Si87": [3.78, 5.25, 3.12], "Si88": [1.28, 9.05, 6.69], "Si89": [0.08, 6.16, 6.92], "Si90": [3.43, 7.88, 4.6], "Si91": [3.47, 0.17, 8.29], "Si92": [5.33, 7.04, 9.05], "Si93": [7.73, 2.02, 2.98], "Si94": [10.62, 0.82, 7.11], "Si95": [6.78, 2.12, 9.77], "Si96": [6.36, 10.09, 7.05], "Si97": [6.67, 4.49, 9.46], "Si98": [7.17, 0.12, 0.64], "Si99": [3.39, 0.25, 3.37], "Si100": [0.43, 0.3, 4.22], "Si101": [3.54, 2.79, 4.89], "Si102": [10.03, 8.44, 3.06], "Si103": [8.55, 6.32, 1.54], "Si104": [0.7, 2.42, 0.31], "Si105": [5.05, 2.54, 7.3], "Si106": [9.27, 5.8, 9.52], "Si107": [8.68, 0.1, 9.11], "Si108": [9.56, 8.53, 10.86], "Si109": [7.42, 9.37, 4.25], "Sn110": [1.5, 4.24, 4.89]}}, "gap_in_hse06_ev": 4.23, "gap_in_r2scan_ev": 3.28, "levels": [{"charges": "+1/0", "above_valence_edge_in_hse06_ev": 0.41, "below_conduction_edge_in_hse06_ev": 3.82, "above_valence_edge_in_r2scan_ev": -0.17, "notes_on_hse06": ["Here a carrier lies mainly on the film's atoms beyond the defect's first neighbours at charge +1, in a trap that the film has anyway or that the defect made."]}, {"charges": "0/−1", "above_valence_edge_in_hse06_ev": 3.39, "below_conduction_edge_in_hse06_ev": 0.84, "above_valence_edge_in_r2scan_ev": 2.69}, {"charges": "−1/−2", "above_valence_edge_in_hse06_ev": 2.64, "below_conduction_edge_in_hse06_ev": 1.6, "above_valence_edge_in_r2scan_ev": 1.75, "notes_on_hse06": ["Here a carrier lies mainly on the film's atoms beyond the defect's first neighbours at charge −2, in a trap that the film has anyway or that the defect made."]}, {"charges": "0/−2", "above_valence_edge_in_hse06_ev": 3.01, "below_conduction_edge_in_hse06_ev": 1.22, "above_valence_edge_in_r2scan_ev": 2.22, "notes_on_hse06": ["Here a carrier lies mainly on the film's atoms beyond the defect's first neighbours at charge −2, in a trap that the film has anyway or that the defect made."]}], "vertical_levels": [{"from_charge": "0", "to_charge": "−1", "above_valence_edge_in_hse06_ev": 4.58, "below_conduction_edge_in_hse06_ev": -0.34, "notes_on_hse06": ["Here it lies within the conduction band."]}, {"from_charge": "−1", "to_charge": "0", "above_valence_edge_in_hse06_ev": 2.09, "below_conduction_edge_in_hse06_ev": 2.14}, {"from_charge": "−1", "to_charge": "−2", "above_valence_edge_in_hse06_ev": 4.69, "below_conduction_edge_in_hse06_ev": -0.46, "notes_on_hse06": ["Here it lies within the conduction band."]}], "states_in_hse06": [{"charge": "+1", "unpaired_electrons": 1, "carriers": "some trapped elsewhere in the film", "lowest_of_the_charges_tried_at_fermi_levels": "below 0.41 eV", "formation_energy_in_r2scan_ev": 3.79, "correction_included_in_hse06_ev": 0.45, "bonds_of_the_added_Sn": "O at 1.96, N at 2.00, N at 2.01, N at 2.10, N at 2.40 Å", "atoms_with_most_spin": [{"atom": "N36", "spin": 0.84, "from_the_added_atom_angstrom": 3.5, "bonds": "Si at 1.72, Si at 1.72 Å"}], "unpaired_electrons_tried_in_either_method": [1], "starts": {"HSE06": 3, "r²SCAN": 14}, "largest_force_ev_per_angstrom": 0.007, "relaxed_positions_of_atoms_that_moved_over_0.15_angstrom": {"N2": [4.43, 1.16, 4.39], "N7": [2.74, 6.35, 3.78], "N25": [3.21, 3.72, 3.61], "N31": [2.2, 2.8, 5.73], "N38": [3.55, 8.97, 3.51], "N41": [10.69, 4.32, 4.04], "O46": [0.2, 7.92, 7.17], "O52": [1.31, 5.76, 6.25], "Si87": [3.89, 5.12, 3.03], "Si89": [0.01, 6.3, 7.01], "Si90": [3.34, 7.76, 4.65], "Si101": [3.65, 2.67, 4.85], "Sn110": [1.65, 4.48, 4.8]}}, {"charge": "0", "unpaired_electrons": 0, "lowest_of_the_charges_tried_at_fermi_levels": "above 0.41 eV and below 3.01 eV", "formation_energy_in_r2scan_ev": 3.62, "bonds_of_the_added_Sn": "O at 1.98, N at 1.99, N at 2.00, N at 2.09, N at 2.45 Å", "unpaired_electrons_tried_in_either_method": [0], "starts": {"HSE06": 1, "r²SCAN": 13}, "largest_force_ev_per_angstrom": 0.024, "relaxed_positions_of_atoms_that_moved_over_0.15_angstrom": {"N2": [4.43, 1.17, 4.39], "N7": [2.76, 6.37, 3.76], "N25": [3.22, 3.73, 3.62], "N31": [2.2, 2.79, 5.72], "N38": [3.57, 8.98, 3.5], "N41": [10.66, 4.29, 4.04], "O46": [0.21, 7.9, 7.16], "O52": [1.3, 5.74, 6.22], "Si87": [3.88, 5.14, 3.03], "Si89": [0.02, 6.28, 7.0], "Si101": [3.65, 2.67, 4.85], "Sn110": [1.61, 4.44, 4.76]}}, {"charge": "−1", "unpaired_electrons": 1, "carriers": "on or beside the defect", "formation_energy_in_r2scan_ev": 6.31, "correction_included_in_hse06_ev": 0.13, "bonds_of_the_added_Sn": "N at 2.03, O at 2.06, N at 2.09, N at 2.29 Å", "atoms_with_most_spin": [{"atom": "Sn110", "spin": 0.37}, {"atom": "N41", "spin": 0.15, "from_the_added_atom_angstrom": 2.1, "bonds": "Si at 1.68, Si at 1.72, Sn at 2.09 Å"}, {"atom": "N25", "spin": 0.1, "from_the_added_atom_angstrom": 2.3, "bonds": "Si at 1.65, Si at 1.65, Sn at 2.29 Å"}], "unpaired_electrons_tried_in_either_method": [1], "starts": {"HSE06": 1, "r²SCAN": 13}, "largest_force_ev_per_angstrom": 0.018, "relaxed_positions_of_atoms_that_moved_over_0.15_angstrom": {"N2": [4.42, 1.18, 4.41], "N25": [3.33, 3.68, 3.53], "N31": [2.2, 2.8, 5.69], "N41": [10.41, 4.15, 4.15], "N44": [8.84, 2.95, 2.21], "O46": [0.22, 7.91, 7.18], "O52": [1.3, 5.7, 6.32], "O55": [6.99, 1.4, 1.56], "O56": [8.64, 5.89, 3.12], "Si67": [9.82, 5.72, 4.27], "Si78": [10.4, 2.85, 3.02], "Si87": [3.92, 5.13, 3.03], "Si89": [0.01, 6.28, 7.02], "Si101": [3.66, 2.71, 4.83], "Sn110": [1.51, 4.43, 4.7]}}, {"charge": "−2", "unpaired_electrons": 0, "carriers": "some trapped elsewhere in the film", "lowest_of_the_charges_tried_at_fermi_levels": "above 3.01 eV", "formation_energy_in_r2scan_ev": 8.05, "correction_included_in_hse06_ev": 0.53, "bonds_of_the_added_Sn": "O at 1.99, N at 1.99, N at 1.99, N at 2.09, N at 2.50 Å", "shortest_new_or_shortened_unbridged_contacts_between_the_films_cations": ["Si78–Si93 at 2.27 Å"], "trapped_pairs": [{"what": "a pair of electrons", "mainly_on": [{"atom": "N36", "share": 0.28, "from_the_added_atom_angstrom": 3.5, "bonds": "Si at 1.62, Si at 1.64 Å"}, {"atom": "Si93", "share": 0.15, "from_the_added_atom_angstrom": 5.1, "bonds": "O at 1.66, N at 1.71, N at 1.76, Si at 2.27 Å"}, {"atom": "N44", "share": 0.14, "from_the_added_atom_angstrom": 5.0, "bonds": "Si at 1.69, Si at 1.71, Si at 1.78 Å"}, {"atom": "Si78", "share": 0.12, "from_the_added_atom_angstrom": 3.1, "bonds": "N at 1.64, O at 1.65, N at 1.77, Si at 2.27 Å"}]}], "unpaired_electrons_tried_in_either_method": [0, 2], "starts": {"HSE06": 1, "r²SCAN": 30}, "largest_force_ev_per_angstrom": 0.039, "relaxed_positions_of_atoms_that_moved_over_0.15_angstrom": {"N5": [7.16, 0.23, 3.96], "N7": [2.78, 6.39, 3.75], "N13": [9.26, 5.47, 0.1], "N25": [3.18, 3.73, 3.55], "N31": [2.25, 2.83, 5.71], "N34": [7.97, 5.24, 8.43], "N36": [0.48, 2.42, 2.02], "N40": [7.27, 3.57, 10.52], "N41": [10.59, 4.33, 4.08], "N44": [8.33, 4.13, 1.89], "O45": [6.38, 0.92, 10.65], "O46": [0.29, 7.86, 7.23], "O47": [2.05, 0.61, 3.95], "O50": [10.67, 1.68, 4.49], "O52": [1.33, 5.71, 6.2], "O55": [7.77, 1.55, 1.72], "O56": [8.63, 6.12, 3.32], "O57": [8.96, 8.74, 4.27], "O61": [6.91, 9.09, 5.88], "Si67": [9.88, 5.86, 4.31], "Si73": [6.19, 1.36, 4.55], "Si76": [8.8, 3.83, 0.3], "Si78": [10.34, 2.76, 3.3], "Si87": [3.88, 5.15, 3.02], "Si93": [8.11, 2.73, 2.84], "Si97": [6.6, 4.56, 9.3], "Si98": [7.36, 0.29, 0.82], "Si100": [0.54, 0.24, 4.33], "Si101": [3.67, 2.7, 4.79], "Si103": [8.41, 5.9, 1.66], "Si104": [0.56, 2.43, 0.4], "Si106": [9.22, 5.96, 9.44], "Si109": [7.42, 9.24, 4.34], "Sn110": [1.58, 4.42, 4.71]}}]}